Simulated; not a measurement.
{"formula": "Mg4AgGa", "space_group": "C2/m", "property": "optical response and colour of a metal", "method": {"name": "r²SCAN", "program": "dft", "known_error": "In our tests on 21 metals, its reflectance near 633 nm missed the measured one by 4 percentage points in the median, but by 19 to 28 in copper, TiN and AuAl₂, and in an earlier test by 38 in VN."}, "notes": ["The spectrum is that of independent particles, without local fields or spin–orbit coupling. The free electrons' damping isn't calculated, but taken as 0.1 eV. The transitions between bands are smeared by 0.1 eV, and their lifetimes, which would smooth peaks and dips, are left out.", "A reflectance is a flat surface's at normal incidence, and the colour is that of its mirror reflection in daylight. They and ε are means over polarisations. The film is free-standing and has that mean ε, and the sunlight is AM1.5G. The sphere is far smaller than the wavelength, and a value for a range is a mean over photon energy.", "The lowest plasmon is taken as the first energy at which ε₁ rises through zero with an ε₂ under 2, or under 5 if that zero is sharp. The strongest peak of energy loss can lie far higher. Over 8 eV ε₁ often grazes zero, so the plasmon can be many eV wide, and another zero could have counted. Its energy hasn't been tested against measurement."], "structure": {"cell": {"a": 11.788, "b": 3.24, "c": 6.461, "beta": 105.86}, "sites": [["Mg", "4i", 0.3477, 0, 0.6754], ["Mg", "4i", 0.3488, 0, 0.1732], ["Ag", "2a", 0, 0, 0], ["Ga", "2c", 0, 0, 0.5]], "relaxed_in": "r²SCAN", "starting_structure": "a calculated one from the Alexandria database"}, "values": {"unscreened_plasma_energy_of_free_electrons_eV": 7.42, "least_unscreened_plasma_energy_over_polarisations_eV": 7.18, "polarisation_of_plasmon_and_onset": "none, as they are those of the mean ε", "lowest_plasmon_eV": 11.24, "interband_onset_eV": null, "reflectance_percent": {"450 nm": 84, "550 nm": 83, "633 nm": 83, "650 nm": 83}, "permittivity_at_633_nm": {"ε1": -29, "ε2": 18}, "interband_ε2": {"0.5 eV": 94, "0.75 eV": 55, "1 eV": 45, "1.25 eV": 41, "1.5 eV": 35, "2 eV": 16, "3 eV": 5.2, "5 eV": 1.2}, "plasmonic_quality_−ε1/ε2_at_633_nm": 1.6, "colour_CIELAB": {"L*": 93, "a*": 1, "b*": -1, "C*": 1}, "sunlight_absorbed_by_an_opaque_piece_percent": 17, "daylight_through_a_10_nm_film_percent": 18, "width_of_hyperbolic_range_eV": 0.0, "absorption_of_a_small_sphere_in_water_um2_per_um3": {"400 to 700 nm": 7.3, "700 to 1350 nm": 2.1}, "mean_interband_ε2_from_800_to_2500_nm": 50}, "ground_state": {"method": "r²SCAN", "program": "dft", "energy_above_hull_meV_per_atom": 50, "magnetic_order": "none"}, "notes_on_the_results": {"notes": ["The free electrons' plasma energy is 7.42 eV (7.6 at 7° from a, 7.4 along b and 7.2 nearly perpendicular to the ab plane). With the transitions between bands, the lowest plasmon lies at 11.24 eV, where the mean ε₁ rises through zero and ε₂, with the free electrons' part, is 0.42.", "The mean ε₂ of the transitions between bands is already over 1 at 0.3 eV, the lowest energy that is looked at, so no onset is given. A clear window, in which it stays under 1 just above the plasmon, is looked for only where the plasmon lies under 5 eV.", "At 633 nm, depending on the polarisation, the reflectance runs from 81 to 85%, a contrast of 4 points.", "The absorption of a small sphere of it in water has no strong, clear peak between 0.5 and 5 eV, but rises to 330 μm² per μm³ by 5 eV. The sphere's plasmon needs ε₁ near −3.5 and a small ε₂."]}, "run_times": {"this_property": ["r²SCAN single point with independent-particle optics (6 atoms, 540 k-points, 270-point k-mesh for the optics, 72 bands, k·p interpolation between the k-points): 54 s on 4 vCPUs (AMD EPYC)."]}}